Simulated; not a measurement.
{"formula": "Rb3LiPb4", "space_group": "Cmcm", "property": "spin–orbit splittings at the band edges", "method": {"name": "r²SCAN with spin–orbit coupling", "program": "dft", "known_error": "In our tests on 11 semiconductors with no atom heavier than tellurium, r²SCAN's split-off energies were typically 5% under the measured ones (in Carrier and Wei, arXiv:cond-mat/0403409), while its gaps are usually too narrow, and its spin splittings have had only one test against measurement (Sakano et al., arXiv:1205.3005)."}, "notes": ["The bands, and so the gap, were made self-consistent with spin–orbit coupling, with no atom moved.", "The crystal has an inversion, which with time reversal keeps every level twofold, so no band's spins are split.", "Coordinates of k are in the reciprocal axes of the conventional cell.", "The remaining notes are on the crystal's structure and ground state.", "Without spin–orbit coupling, the gap in r²SCAN of a compound of Pb, Bi or Po can be far wider than the real one, as it is in PbTe and Bi₂Te₃."], "caution": "Some of these results are doubtful; see the notes after them.", "structure": {"cell": {"a": 7.242, "b": 16.422, "c": 10.658}, "sites": [["Rb", "4c", 0, 0.2227, 0.25], ["Rb", "8f", 0, 0.3868, 0.5428], ["Li", "4a", 0, 0, 0], ["Pb", "8f", 0, 0.1671, 0.6069], ["Pb", "8g", 0.219, 0.9663, 0.25]], "relaxed_in": "r²SCAN", "starting_structure": "a calculated one from the Materials Project"}, "values": {"r²SCAN_gap_without_the_coupling_eV": 0.55, "r²SCAN_gap_with_the_coupling_eV": 0.61, "valence_top_at": "zone-boundary point k = (0.5, 0.5, 0)", "conduction_bottom_at": "near k = (0, 1, 0.29)", "valence_spin_splitting_meV": 0, "valence_spin_splitting_coefficient_α_eV_Å": 0, "conduction_spin_splitting_meV": 0, "conduction_spin_splitting_coefficient_α_eV_Å": 0}, "ground_state": {"method": "r²SCAN", "program": "dft", "energy_above_hull_meV_per_atom": 0, "magnetic_order": "none"}, "notes_on_the_results": {"notes": ["In so narrow a gap the coupling may have inverted the bands, which this calculation doesn't check.", "Without the coupling, neither edge is a threefold level that lies clear of the other bands, so no split-off energy is given."]}, "run_times": {"this_property": ["r²SCAN+SOC single point with band energies (16 atoms, 24 k-points, with a search for the band edges over many further k-points): 41 s on 16 vCPUs (Intel Xeon)."]}}